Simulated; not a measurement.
{"formula": "VN", "space_group": "Fm-3m", "property": "sound speeds, the Debye temperature, and rough estimates of the thermal conductivity", "method": {"name": "Christoffel's equation for sound, starting from the crystal as relaxed in r²SCAN+D4", "program": "dft", "in_general": "The elastic constants, from strained cells in the ground state's own method, give the speeds and the Debye temperature. Cahill's model gives the conductivity of a glass, and Slack's formula a rough one for the crystal, with no scattering calculated and the anharmonicity guessed from Poisson's ratio. In our test on 51 measured crystals, with r²SCAN's elastic constants, Slack's was typically off by a factor of 2.6, either way. The ground state's own program gives the stresses. Our own scripts fit the elastic constants to them, and apply the published formulas."}, "caution": "Some of these results are doubtful; see the notes after them.", "values": {"longitudinal_sound_speed_of_a_polycrystal_in_km/s": null, "shear_sound_speed_of_a_polycrystal_in_km/s": null, "Debye_mean_of_the_sound_speeds_in_km/s": null, "highest_sound_speed_in_any_direction_in_km/s": null, "lowest_sound_speed_in_any_direction_in_km/s": null, "acoustic_impedance_of_a_polycrystal_in_MRayl": null, "Debye_temperature_from_the_elastic_constants_in_K": null, "least_lattice_thermal_conductivity_at_300_K_by_Cahill's_model_in_W/(m_K)": null, "lattice_thermal_conductivity_at_300_K_by_Slack's_formula_in_W/(m_K)": null}, "structure": {"cell": {"a": 4.133}, "sites": [["V", "4a", 0, 0, 0], ["N", "4b", 0.5, 0.5, 0.5]], "relaxed_in": "r²SCAN+D4", "starting_structure": "a measured one from the Crystallography Open Database"}, "notes_on_the_results": {"notes": ["Sound, from the elastic constants by the DFT code's r²SCAN+D4: not settled. A strained cell lies 0.6 meV per atom lower than it would if its stress were linear in the strain, so the stresses give no reliable elastic constants. That can happen where a strain lets an open shell's orbitals or spins settle into another state, or where the crystal is near an instability."]}, "run_times": {"this_calculation": ["r²SCAN+D4 relaxation in a fixed cell for the elastic constants, 5 runs (4 atoms, 11,250 k-points, spin-polarised, 1 step): 24 s to 2.3 min each on 16 vCPUs (Intel Xeon), summing to 5.8 min.", "dftd4, D4 dispersion coefficients under strain (4 atoms): 1 s on 4 vCPUs (AMD EPYC).", "Together these used 93 vCPU-minutes."]}}